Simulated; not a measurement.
{"formula": "Mg2CoBr6", "space_group": "P-31m", "property": "band gap", "method": {"name": "HSE06, without phonons or spin–orbit coupling", "program": "dft", "known_error": "In our tests on 44 magnetic insulators of 3d metals, HSE06 missed the measured gap, mostly an edge of absorption, by 0.7 eV on average, and was usually too wide."}, "notes": ["Whether the gap is direct is judged in the zone of the magnetic cell, which is twice as large as the crystal's primitive cell and folds its bands.", "Excitations within a partly filled d shell can absorb light far below this gap.", "The remaining notes are on the crystal's structure and ground state.", "r²SCAN+U+rVV10 can choose the wrong magnetic order, or give one to a crystal that really has none."], "structure": {"cell": {"a": 6.58, "c": 6.22}, "sites": [["Mg", "2c", "1/3", "2/3", 0], ["Co", "1a", 0, 0, 0], ["Br", "6k", 0.3276, 0, 0.238]], "relaxed_in": "r²SCAN+U+rVV10 (U = 2.3 eV on Co)", "starting_structure": "a calculated one from the Alexandria database"}, "values": {"band_gap_eV": 3.86, "gap_type": "indirect", "least_direct_gap_eV": 3.89, "sizes_of_the_largest_moments_within_atomic_spheres_μB": {"Co": 2.69}}, "ground_state": {"method": "r²SCAN+U+rVV10", "program": "dft", "energy_above_hull_meV_per_atom": 3, "band_gap_eV": 2.94, "magnetic_order": "antiferromagnetic"}, "run_times": {"this_property": ["HSE06 single point with band energies (18 atoms, 32 k-points, bands at 2 k-points, spin-polarised): 90 s on 16 vCPUs (Intel Xeon)."]}}